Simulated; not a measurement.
{"formula": "Pb5O4(SO4)", "space_group": "P2_1/c", "property": "point defect", "of": {"defect": "interstitial O"}, "method": {"name": "DD-RSH-CAM supercell at one k-point, with the atoms held where r²SCAN left them after a search in PBEsol, and corrected for its size", "program": "VASP 6.6.1, with our DFT code for the band gap and the permittivities, and pydefect 0.10.1 for the correction"}, "notes": ["Charges from +2 to −2 were calculated, in a supercell of 112 atoms whose images lie 13.6 Å apart. There, at one mean-value k-point, away from Γ, VASP relaxed 18 defect structures with PBEsol, and then, with r²SCAN, the best at each charge that the defect held. A relaxation stops, often at its first step in the second functional, once it is predicted to gain under 4 meV more in the first or 8 meV in the second, and that gain is counted. One that runs out of steps may have up to 50 meV left. The size correction (after Kumagai and Oba) uses a static permittivity of 14 to 22 by axis.", "VASP then ran DD-RSH-CAM on six of the defect's structures and on the perfect cell, with the atoms held. Those are the states that were stable in r²SCAN or might become so, and the hybrid hasn't tested any other charge. The valence-band top is the perfect cell's highest level, moved by r²SCAN's step from its k-point to the true top, and the gap of 4.3 eV is DD-RSH-CAM's by our DFT code. These values leave out spin–orbit coupling, which narrows the ground state's gap by 0.13 eV. DD-RSH-CAM's share of exact exchange falls from 100% at short range to 22% at long range, which is the inverse of the crystal's electronic permittivity, and is half way between at 0.4 Å.", "Only its likeliest places were calculated, so a lower one may have been missed. Only the nearest neighbours are listed, so longer bonds may be left out.", "In our tests on nine oxides of Zn, Cd or main-group metals, DD-RSH-CAM's gap was always wider than the measured one, by 0.7 eV on average. So this gap may be too wide, and levels may lie nearer one edge or both than is given.", "The remaining notes are on the crystal's structure and ground state.", "The gap in r²SCAN is typically 20 to 30% too narrow, by our tests.", "With spin–orbit coupling a gap in r²SCAN is usually too narrow, so it needn't be nearer the real one than the gap without."], "caution": "Some of these results are doubtful; see the notes after them.", "structure": {"cell": {"a": 7.324, "b": 11.988, "c": 11.62, "beta": 91.23}, "sites": [["Pb", "4e", 0.1039, 0.2382, 0.3824], ["Pb", "4e", 0.1226, 0.5901, 0.8925], ["Pb", "4e", 0.1363, 0.5856, 0.3804], ["Pb", "4e", 0.3764, 0.7484, 0.6184], ["Pb", "4e", 0.3772, 0.0618, 0.6156], ["S", "4e", 0.3579, 0.0988, 0.1527], ["O", "4e", 0.1331, 0.7325, 0.4929], ["O", "4e", 0.1319, 0.0841, 0.4902], ["O", "4e", 0.1422, 0.668, 0.2107], ["O", "4e", 0.2025, 0.1757, 0.1259], ["O", "4e", 0.3244, -0.0104, 0.0993], ["O", "4e", 0.3741, 0.0863, 0.2808], ["O", "4e", 0.3904, 0.5946, 0.005], ["O", "4e", 0.4709, 0.6514, 0.3887]], "relaxed_in": "r²SCAN", "starting_structure": "a measured one from the Crystallography Open Database"}, "values": {"host_band_gap_eV": 4.26, "stable_charges": [2, 0, -2], "further_charges_may_be_stable": true, "transition_levels": [{"charges": "+2/0", "above_valence_band_eV": 1.23, "below_conduction_band_eV": 3.03}, {"charges": "0/-2", "above_valence_band_eV": 2.08, "below_conduction_band_eV": 2.18}]}, "ground_state": {"method": "r²SCAN", "program": "our DFT code", "energy_above_hull_meV_per_atom": 0, "magnetic_order": "none"}, "notes_on_the_results": {"notes": ["As the Fermi level rises through the gap, the defect's charge goes from +2 to 0, then −2. (+2/0) lies 1.23 eV above the valence-band top and 3.03 eV below the conduction-band bottom. It takes more than one electron at once (negative U), and there the charge +1 lies 0.15 eV higher. (0/−2) lies 2.08 eV above the valence-band top and 2.18 eV below the conduction-band bottom. It takes more than one electron at once, but there the charge −1 lies 0.05 eV higher, so near that a negative U isn't shown.", "Counting from the valence-band top, the study from r²SCAN's energies, in HSE06's gap of 3.4 eV, has (+2/0) at 0.72 eV; (0/−1) at 1.51 eV; (−1/−2) at 1.62 eV. That puts (+2/0) 2.73 eV, (0/−1) 1.94 eV and (−1/−2) 1.83 eV below HSE06's conduction-band bottom. That study's energy at a charge of −1 isn't plain r²SCAN's, whose self-interaction tends to spread a carrier. The trapped hole's energy is taken from its orbital, as calculated in the same structure without that carrier.", "At a charge of −2, it has 4 Pb at 2.23 to 2.68 Å. At a charge of 0, it has 1 Pb at 2.01 Å. At a charge of +2, it has 2 Pb at 2.11 Å.", "At a charge of 0, DD-RSH-CAM leaves a force of 1.1 eV/Å, net of any in the perfect cell, on an atom, so that state might gain up to some tenths of an eV by relaxing. With self-interaction taken out, the study in r²SCAN traps a hole 1.62 eV from the valence-band top, at a charge of −1. Methods can differ by half an eV or more on such a carrier, even on one structure.", "The remaining notes are on the crystal's structure and ground state.", "The ground state's band edges weren't searched for again with spin–orbit coupling, so its gap with that may be too wide."], "on_the_method": {"known_error": "This sort of defect wasn't checked systematically, but donors' levels deeper than 0.1 eV were 0.4 eV from measured ones on average, and anion vacancies' 0.2 eV."}}, "run_times": {"this_property": ["Our DFT code, r²SCAN DFPT permittivity and Born charges with their ground state (56 atoms, 16 k-points, further k-points of its own for the field's response): 1.9 min on 16 vCPUs (Intel Xeon).", "Our DFT code, RPA@r²SCAN dielectric matrix at one q-point with its ground state (56 atoms, 2 k-points, 4,255 empty bands, 100 eV screening cutoff): 13 min on 16 vCPUs (Intel Xeon).", "Our DFT code, DD-RSH-CAM single point (56 atoms, 6 k-points): 3.2 min on 32 vCPUs (AMD EPYC).", "Our DFT code, DD-RSH-CAM's screened stand-in single point with band energies (56 atoms, 6 k-points, bands at 1 k-point): 6.0 min on 32 vCPUs (Intel Xeon).", "Our DFT code, r²SCAN single point, 2 runs (56 atoms): 18 s (8 k-points) and 55 s (40 k-points) on 16 vCPUs (Intel Xeon).", "Our DFT code, HSE06 single point with band energies (56 atoms, 6 k-points, bands at 1 k-point): 5.1 min on 32 vCPUs (Intel Xeon).", "Our DFT code, r²SCAN single point with band energies (56 atoms, 24 k-points, bands at 4 k-points): 36 s on 16 vCPUs (Intel Xeon).", "Our DFT code, r²SCAN DFPT Γ-point phonons, permittivity and Born charges with their ground state (56 atoms, 16 k-points, further k-points of its own for the field's response): 11 min on 16 vCPUs (Intel Xeon).", "pydefect, finite-size charge corrections, 28 runs: 2 to 8 s each on 4 vCPUs, summing to 81 s.", "Its runs, timed or not, include those on the perfect crystal, and the semilocal search for the defect's structures."]}}